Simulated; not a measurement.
{"subject": "Diffusion of one Cu adatom on two layers of pseudomorphic Mo on Ru(0001)", "series": ["Adatoms on two layers of pseudomorphic Mo on Ru(0001), in which the adatom changes", "Cu adatoms on Ru(0001), with a pseudomorphic cap beneath them, in which the cap changes"], "substrate": "The cell has Mo₃₂Ru₄₈ and one adatom, in 10.79 × 10.79 Å at 60°, and is 24.0 Å high. It was cut from the hcp crystal (a = 2.697 Å in r²SCAN+rVV10, and r²SCAN+rVV10's c/a of 1.577), with close-packed rows along x, and its lowest 32 atoms are held. The added element's arrangement is a chosen model, begun on the sites that continue the metal's own stacking, and wasn't compared with others, such as mixed, clustered or misfitted ones. The clean slab was relaxed in each semilocal method, also from one random shake, after which it distorted by up to 0.59 Å in r²SCAN+rVV10 (which lowers the cell by 1.24 eV). Each method keeps its own lowest structure, and the others' began from r²SCAN+rVV10's. The lowest site's slab was also relaxed without its adatom. That found nothing lower in r²SCAN+rVV10, PBEsol and RPBE, though in r²SCAN+rVV10, PBEsol and RPBE the whole top layer has moved with the adatom on it, which may depend on the cell's size. No other reconstruction was tried, whatever the real face does.", "method": {"r²SCAN+rVV10": "Plane-wave PAW in the DFT code, with a cutoff of 450 eV (the middle of a smooth one), 3 × 3 k-points centred on Γ, Gaussian smearing of 0.15 eV extrapolated to zero, and a dipole correction. Sites and saddles were run without spin, unless a test of each found a lower magnetic state. Each site and saddle is converged to 0.03 eV/Å on DFT's own forces, and each saddle's DFT curvature along its path is negative or nearly zero, unless a doubt says otherwise. Forces had an SCF tolerance of 1e-6 eV an atom, which is looser than the default. Each energy had the default, and the program's search for lower electronic states.", "PBEsol": "Converged in the same way at its own lattice constant (-0.2%), with a cutoff of 420 eV. Its points began at r²SCAN+rVV10's, and it had no search of its own for other sites or paths.", "RPBE": "Converged in the same way at its own lattice constant (+1.4%), with a cutoff of 420 eV. r²SCAN+rVV10's points didn't give its barriers, so it had a search of its own, from those paths.", "search": "The learned potential PET-MAD-S v1.6.0 and then PET-OMAD-S v1.0.0, corrected to this case's 524 r²SCAN+rVV10 points, proposed the structures. From 11 unlike places it found 26 sites and traced 68 paths between sites, and 14 exchanges with one surface atom, of which DFT followed the lowest if it came within about 0.6 eV of the hops. Every energy here is DFT's, but which sites a saddle joins, and the stability of each point in other directions, rest on that corrected potential. An exchange that DFT didn't follow can still end far below the adatom's lowest site.", "left_out": "The energies have no zero-point or thermal part, and no spin–orbit coupling. The cell is neutral, and the surface has no defects but those named."}, "known_errors": ["No measurement on a strained, capped, alloyed or partly covered metal was compared. Against 87 measured barriers on flat faces, mostly of metals, r²SCAN+rVV10's median error is 26% (0.08 eV), more often too high than too low, which misses our mark of 20%. Between cases that share an adatom or a substrate and differ by over 0.1 eV, it has the right order in 169 of 186 pairs, with a mean error of 47% of the mean difference. The measurements have errors too, and those of different laboratories sometimes differ severalfold. On the 67 that all three have, the median errors are 25% in r²SCAN+rVV10, 26% in PBEsol and 19% in RPBE.", "Against 26 measured adsorption energies of metal atoms, nearly all on metals, r²SCAN+rVV10's median error is 26% (0.53 eV; always guessing the measured median gives 15%), and it binds too strongly in 21. That misses our mark of 10%.", "A harder search from other starts, begun on another potential, was made for 24 random cases of this sort. It changed none of 31 barriers by over 0.03 eV, and 2 more had a value in only one of the searches. Rearranged structures are only met by chance, and it met one over 0.1 eV below the usual search's lowest in 1 of those cases. In one its lowest site was 1.6 eV (20%) higher.", "In 15 random cases on flat metals, two more layers with a finer k-mesh and more vacuum changed barriers by a mean of 0.01 eV (2% of their mean size) and at most 0.03 eV, and adsorption energies by a mean of 0.04 eV (1% or less of their mean size) and at most 0.14 eV. In 1 case the larger cell gave no barrier. In one more the two cells' lowest sites were unlike structures, 2.8 eV apart.", "In 11 random cases on flat metals, a wider cell changed barriers by a mean of 0.01 eV (3% of their mean size) and at most 0.07 eV, and adsorption energies by a mean of 0.04 eV (1% of their mean size) and at most 0.11 eV. In one more the two cells' lowest sites were unlike structures, 1.1 eV apart."], "meanings": "An adsorption energy is from the clean slab and the free atom, and is negative where the atom binds. A barrier for hopping is the highest saddle on the lowest route that was found from the adatom's lowest site to a copy of it, less that site's energy. A structure counts as rearranged, and not as a site, if an atom of the slab has left its place, or if the adatom lies over 2 Å below where it would touch the slab from above (by covalent radii).", "doubts": ["Some of these results are doubtful; see the notes after them."], "energies_eV": {"adsorption energy": {"r²SCAN+rVV10": -3.821, "PBEsol": -3.758, "RPBE": -2.981}}, "not_found": ["The barrier for hopping in the easiest direction isn't given in r²SCAN+rVV10 and PBEsol, as r²SCAN+rVV10's lowest route is at its top mostly a shift of the whole reconstructed layer, and not a move of the adatom. That route's top lies 0.58 and 0.45 eV above the site.", "The barrier for hopping in the easiest direction isn't given in RPBE, as RPBE's lowest route slides a whole endless row of the surface, which only so small a cell allows. That route's top lies 0.49 eV above the site.", "The barrier for hopping in any other direction isn't given in r²SCAN+rVV10 and PBEsol, as r²SCAN+rVV10's lowest route is at its top mostly a shift of the whole reconstructed layer, and not a move of the adatom. That route's top lies 0.61 and 0.51 eV above the site.", "The barrier for hopping in any other direction isn't given in RPBE, as RPBE's lowest route slides a whole endless row of the surface, which only so small a cell allows. That route's top lies 0.51 eV above the site."], "agreement_between_methods": ["The adsorption energy spans 0.840 eV among these 3 methods, or 24% of their mean size.", "They agree on the sign of each energy that more than one of them gives."], "sites_and_saddles_in_r²SCAN+rVV10": {"lowest site": {"nearest_neighbours_A": "1 Mo at 2.51, 1 Mo at 2.52, 1 Mo at 2.81, 1 Mo at 2.86", "height_over_the_clean_slab's_outermost_atom_A": 1.93, "most_displaced_atom_of_the_slab": "Mo, by 1.07 Å, with its neighbours 1 Mo at 2.46, 1 Mo at 2.48, 1 Mo at 2.69, 2 Mo at 2.70, 1 Mo at 2.83 Å", "adatom's_Bader_charge_e": -0.18, "adatom's_Hirshfeld_moment_muB": 0.0, "change_in_the_work_function_eV": -0.32, "atoms_around_the_adatom_A": "Cu 0.00 0.00 0.00; Mo -0.46 1.42 -2.02; Mo 0.69 -1.46 -1.93; Mo -1.77 -1.00 -1.93; Mo 1.97 0.90 -1.87; Mo -3.35 0.94 -1.93; Mo 3.14 -1.83 -1.97"}, "saddle of the hop in the easiest direction, whose barrier isn't given": {"energy_over_the_lowest_site_eV": 0.58, "nearest_neighbours_A": "1 Mo at 2.50, 1 Mo at 2.59, 1 Mo at 2.62", "height_over_the_clean_slab's_outermost_atom_A": 1.88, "most_displaced_atom_of_the_slab": "Mo, by 0.79 Å", "adatom's_Bader_charge_e": -0.22, "adatom's_Hirshfeld_moment_muB": 0.0, "change_in_the_work_function_eV": -0.24, "adatom's_rough_share_of_the_motion_along_the_path": 0.04, "atoms_around_the_adatom_A": "Cu 0.00 0.00 0.00; Mo -1.43 0.61 -1.96; Mo 1.82 0.27 -1.82; Mo 0.58 -1.80 -1.81; Mo 0.30 2.42 -1.85; Mo -2.04 -1.89 -1.83"}, "saddle of the hop in another direction, whose barrier isn't given": {"energy_over_the_lowest_site_eV": 0.612, "nearest_neighbours_A": "2 Mo at 2.51, 1 Mo at 2.82, 1 Mo at 2.87", "height_over_the_clean_slab's_outermost_atom_A": 1.96, "most_displaced_atom_of_the_slab": "Mo, by 1.03 Å, with its neighbours 1 Mo at 2.42, 1 Mo at 2.46, 1 Mo at 2.68, 1 Mo at 2.72, 1 Mo at 2.73, 1 Mo at 2.90 Å", "adatom's_Bader_charge_e": -0.17, "adatom's_Hirshfeld_moment_muB": 0.0, "change_in_the_work_function_eV": -0.31, "adatom's_rough_share_of_the_motion_along_the_path": 0.0, "atoms_around_the_adatom_A": "Cu 0.00 0.00 0.00; Mo -0.74 1.40 -1.95; Mo 0.78 -1.26 -2.03; Mo 1.80 1.15 -1.85; Mo -1.83 -0.94 -2.00; Mo -0.90 -3.49 -1.94; Mo 0.37 3.69 -1.91; Mo -3.34 1.56 -1.99"}, "other site 1": {"energy_over_the_lowest_site_eV": 0.0, "nearest_neighbours_A": "1 Mo at 2.51, 1 Mo at 2.52, 1 Mo at 2.80, 1 Mo at 2.87", "height_over_the_clean_slab's_outermost_atom_A": 1.93, "most_displaced_atom_of_the_slab": "Mo, by 1.06 Å, with its neighbours 1 Mo at 2.47, 1 Mo at 2.53, 2 Mo at 2.69, 1 Mo at 2.70, 1 Mo at 2.78, 1 Mo at 2.95 Å", "adatom's_Bader_charge_e": -0.18, "adatom's_Hirshfeld_moment_muB": 0.0, "change_in_the_work_function_eV": -0.32, "atoms_around_the_adatom_A": "Cu 0.00 0.00 0.00; Mo -0.45 1.42 -2.02; Mo 0.69 -1.46 -1.93; Mo -1.77 -1.00 -1.93; Mo 1.98 0.90 -1.87; Mo -3.34 0.95 -1.93; Mo 3.14 -1.83 -1.97"}, "other site 2": {"energy_over_the_lowest_site_eV": 0.0, "nearest_neighbours_A": "1 Mo at 2.51, 1 Mo at 2.52, 1 Mo at 2.81, 1 Mo at 2.86", "height_over_the_clean_slab's_outermost_atom_A": 1.93, "most_displaced_atom_of_the_slab": "Mo, by 1.04 Å, with its neighbours 1 Mo at 2.48, 1 Mo at 2.49, 1 Cu at 2.51, 1 Mo at 2.66, 1 Mo at 2.68, 2 Mo at 2.76, 1 Mo at 2.94 Å", "adatom's_Bader_charge_e": -0.18, "adatom's_Hirshfeld_moment_muB": 0.0, "change_in_the_work_function_eV": -0.32, "atoms_around_the_adatom_A": "Cu 0.00 0.00 0.00; Mo -1.46 -0.31 -2.02; Mo 1.61 0.14 -1.94; Mo -0.02 2.04 -1.93; Mo 0.21 -2.16 -1.87; Mo -2.50 2.43 -1.93; Mo 3.15 -1.80 -1.97"}, "other site 3": {"energy_over_the_lowest_site_eV": 0.0, "nearest_neighbours_A": "1 Mo at 2.51, 1 Mo at 2.52, 1 Mo at 2.81, 1 Mo at 2.87", "height_over_the_clean_slab's_outermost_atom_A": 1.93, "most_displaced_atom_of_the_slab": "Mo, by 1.05 Å, with its neighbours 1 Mo at 2.45, 1 Mo at 2.52, 1 Mo at 2.69, 2 Mo at 2.70, 1 Mo at 2.78, 1 Mo at 2.90 Å", "adatom's_Bader_charge_e": -0.18, "adatom's_Hirshfeld_moment_muB": 0.0, "change_in_the_work_function_eV": -0.32, "atoms_around_the_adatom_A": "Cu 0.00 0.00 0.00; Mo -0.45 1.42 -2.02; Mo 0.69 -1.46 -1.94; Mo -1.77 -1.00 -1.93; Mo 1.98 0.90 -1.87; Mo -3.35 0.94 -1.93; Mo 3.14 -1.83 -1.97"}}, "in_the_other_searches": {"RPBE": {"lowest site": {"place": "0.3 Å from a bridge", "nearest_neighbours_A": "1 Mo at 2.58, 1 Mo at 2.59, 1 Mo at 2.76", "size_of_the_adatom's_moment_muB": 0.0}, "saddle of the easiest hop": {"nearest_neighbours_A": "1 Mo at 2.57, 1 Mo at 2.58, 1 Mo at 2.86, 1 Mo at 2.96", "size_of_the_adatom's_moment_muB": 0.0}}}, "clean_surface": {"work_function_eV": {"r²SCAN+rVV10": 5.18, "PBEsol": 5.07, "RPBE": 4.79}, "top_layer's_d_band_centre_from_the_Fermi_level_eV": {"r²SCAN+rVV10": {"Mo": -0.12}}}, "free_atom": {"moment_muB": {"r²SCAN+rVV10": 1.0, "PBEsol": 1.0, "RPBE": 1.0}}, "notes_on_the_results": {"doubts": ["The search in r²SCAN+rVV10 ended with a site or path that DFT hadn't converged and that might change a barrier.", "At the lowest site one of the slab's atoms has moved by 1.1 Å, so the adatom is partly embedded or the surface has buckled under it.", "At the lowest site an atom far from the adatom has moved by 0.6 Å, so its energy probably depends on the cell's size.", "At the saddle of the hop in the easiest direction an atom far from the adatom has moved by 0.8 Å, so its energy probably depends on the cell's size.", "At the other site 2 an atom far from the adatom has moved by 0.6 Å, so its energy probably depends on the cell's size."]}, "run_times": ["r²SCAN+rVV10 relaxation of a bulk metal in the DFT code (2 atoms): 12 s on 8 vCPUs (AMD EPYC).", "r²SCAN+rVV10 relaxation of a clean slab (80 atoms): 664 s on 16 vCPUs (AMD EPYC).", "search for sites and paths on the learned potential PET-MAD-S v1.6.0 (81 atoms): 4,378 s on 8 vCPUs (Intel Xeon).", "r²SCAN+rVV10 single points that steer the search in the DFT code, 46 runs (81 atoms): 93 to 549 s each on 16 vCPUs (AMD EPYC, AMD EPYC 9755, Intel Xeon, Intel Xeon 6975P-C, Intel Xeon Platinum 8375C).", "search for sites and paths on the learned potential PET-OMAD-S v1.0.0, corrected to the DFT points so far, 81 runs (81 atoms): 510 to 6,403 s each on 16 vCPUs (AMD EPYC, Intel Xeon).", "r²SCAN+rVV10 points that settle a minimum, and its search for lower states, in the DFT code, 10 runs (81 atoms): 829 to 2,414 s each on 16 vCPUs (AMD EPYC, Intel Xeon, Intel Xeon 6975P-C).", "r²SCAN+rVV10 points that settle a saddle, and its search for lower states, in the DFT code, 25 runs (81 atoms): 357 to 3,317 s each on 16 vCPUs (AMD EPYC, AMD EPYC 9755, Intel Xeon, Intel Xeon 6975P-C, Intel Xeon Platinum 8488C).", "r²SCAN+rVV10 single point of a clean slab, with the search for lower states, in the DFT code (80 atoms): 643 s on 16 vCPUs (AMD EPYC).", "r²SCAN+rVV10 states of a free atom in the DFT code (1 atoms): 31 s on 8 vCPUs (AMD EPYC).", "PBEsol relaxation of a bulk metal in the DFT code (2 atoms): 8 s on 8 vCPUs (AMD EPYC).", "PBEsol relaxation of a clean slab, 2 runs (80 atoms): 49 to 281 s each on 16 vCPUs (AMD EPYC).", "PBEsol single point of a clean slab, with the search for lower states, in the DFT code (80 atoms): 329 s on 16 vCPUs (Intel Xeon).", "PBEsol states of a free atom in the DFT code (1 atoms): 11 s on 8 vCPUs (AMD EPYC).", "PBEsol points that settle a minimum, and its search for lower states, in the DFT code, 19 runs (81 atoms): 336 to 1,645 s each on 16 vCPUs (AMD EPYC, Intel Xeon, Intel Xeon 6975P-C).", "PBEsol single points that steer the search in the DFT code, 31 runs (81 atoms): 45 to 640 s each on 16 vCPUs (AMD EPYC, AMD EPYC 9755, Intel Xeon, Intel Xeon 6975P-C).", "PBEsol points that settle a saddle, and its search for lower states, in the DFT code, 28 runs (81 atoms): 403 to 1,536 s each on 16 vCPUs (AMD EPYC, Intel Xeon).", "PBEsol points that settle a saddle, and its search for lower states, in the DFT code, 18 runs (81 atoms): 39 to 113 s each on one H100.", "PBEsol single points that steer the search in the DFT code, 2 runs (81 atoms): 12 s each on one H100.", "PBEsol points that settle a minimum, and its search for lower states, in the DFT code, 12 runs (81 atoms): 30 to 64 s each on one H100.", "RPBE relaxation of a bulk metal in the DFT code (2 atoms): 8 s on 8 vCPUs (AMD EPYC).", "RPBE relaxation of a clean slab, 2 runs (80 atoms): 49 to 347 s each on 16 vCPUs (AMD EPYC).", "RPBE single point of a clean slab, with the search for lower states, in the DFT code (80 atoms): 606 s on 16 vCPUs (Intel Xeon).", "RPBE states of a free atom in the DFT code (1 atoms): 11 s on 8 vCPUs (AMD EPYC).", "RPBE points that settle a minimum, and its search for lower states, in the DFT code, 12 runs (81 atoms): 463 to 1,352 s each on 16 vCPUs (AMD EPYC, Intel Xeon, Intel Xeon 6975P-C).", "RPBE single points that steer the search in the DFT code, 39 runs (81 atoms): 46 to 641 s each on 16 vCPUs (AMD EPYC, AMD EPYC 9755, Intel Xeon, Intel Xeon 6975P-C).", "RPBE points that settle a saddle, and its search for lower states, in the DFT code, 29 runs (81 atoms): 172 to 1,873 s each on 16 vCPUs (AMD EPYC, Intel Xeon).", "RPBE single points that steer the search in the DFT code, 37 runs (81 atoms): 13 to 32 s each on one H100.", "RPBE points that settle a minimum, and its search for lower states, in the DFT code, 34 runs (81 atoms): 35 to 86 s each on one H100.", "RPBE points that settle a saddle, and its search for lower states, in the DFT code, 41 runs (81 atoms): 36 to 105 s each on one H100.", "r²SCAN+rVV10 single points that steer the search in the DFT code, 12 runs (81 atoms): 11 to 27 s each on one H100.", "r²SCAN+rVV10 points that settle a minimum, and its search for lower states, in the DFT code, 15 runs (81 atoms): 48 to 97 s each on one H100.", "r²SCAN+rVV10 points that settle a saddle, and its search for lower states, in the DFT code, 18 runs (81 atoms): 57 to 133 s each on one H100.", "r²SCAN+rVV10 relaxation of a clean slab (80 atoms): 15 s on one H100.", "r²SCAN+rVV10 single point of a clean slab, with the search for lower states, in the DFT code (80 atoms): 32 s on one H100.", "PBEsol relaxation of a clean slab (80 atoms): 12 s on one H100.", "PBEsol single point of a clean slab, with the search for lower states, in the DFT code (80 atoms): 28 s on one H100.", "RPBE relaxation of a clean slab (80 atoms): 19 s on one H100.", "RPBE single point of a clean slab, with the search for lower states, in the DFT code (80 atoms): 28 s on one H100."]}